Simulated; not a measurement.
{"formula": "CuPd4Se8", "space_group": "R-3m", "property": "electric field gradients and quadrupole couplings", "method": {"name": "r²SCAN", "program": "dft", "known_error": "In our tests on 74 crystals, 83 quadrupole couplings of various elements lay typically 10% from the measured ones, and within 25% four times in five, though small ones can be far off."}, "notes": ["The gradients are for atoms at rest. Vzz is the tensor's principal value of largest size. A coupling is the size of eQVzz/h, for the isotope's tabulated quadrupole moment Q (Stone, IAEA, INDC(NDS)-0833, 2021). A site's number counts its element's sites in the structure's order."], "caution": "Some of these results are doubtful; see the notes after them.", "structure": {"cell": {"a": 7.382, "c": 17.778}, "sites": [["Cu", "3a", 0, 0, 0], ["Pd", "3b", 0, 0, 0.5], ["Pd", "9d", 0.5, 0, 0.5], ["Se", "6c", 0, 0, 0.242], ["Se", "18h", 0.1602, 0.8398, 0.0893]], "relaxed_in": "r²SCAN", "starting_structure": "a calculated one from the Alexandria database"}, "values": {"sites": {"Cu": {"Vzz_1e21_V_per_m2": 0.43, "asymmetry": 0.0, "Vzz_axis": "along c", "isotope": "63Cu", "quadrupole_coupling_size_MHz": 2.31, "highest_NQR_line_MHz": 1.15}, "Pd1": {"Vzz_1e21_V_per_m2": null}, "Pd2": {"Vzz_1e21_V_per_m2": null}, "Se1": {"Vzz_1e21_V_per_m2": -2.85, "asymmetry": 0.0}, "Se2": {"Vzz_1e21_V_per_m2": 1.55, "asymmetry": 0.37}}}, "ground_state": {"method": "r²SCAN", "program": "dft", "energy_above_hull_meV_per_atom": 52, "magnetic_order": "none"}, "notes_on_the_results": {"notes": ["In 10²¹ V/m², Vzz comes out as +1.55 (asymmetry 0.00) at Pd1 and +1.97 (asymmetry 0.78) at Pd2. That isn't given as a value, since it's what is left of large parts that cancel, on which our codes have disagreed.", "By Löwdin's projections, Cu's d orbitals hold 9.69 electrons, and dxy + dx²−y² − (dxz + dyz)/2 − dz² is +0.02, with z along the axis of Vzz. These counts move charge from anions to cations, so they compare only between sites with like neighbours, and to about 0.03 electron. A positive imbalance makes Vzz more positive, but uneven p orbitals, which aren't counted, often outweigh it.", "At Se1 and Se2, a coarser mesh of k-points may change the gradient by up to a quarter, or by 0.04 × 10²¹ V/m² where it is small."]}, "run_times": {"this_property": ["r²SCAN single point with electric field gradients (13 atoms, 9×9×9 k-mesh): 16 s on 16 vCPUs (Intel Xeon).", "r²SCAN single point with electric field gradients (13 atoms, 7×7×7 k-mesh): 55 s on 4 vCPUs (Intel Xeon).", "r²SCAN single point (13 atoms, 7×7×7 k-mesh): 68 s on 4 vCPUs (Intel Xeon).", "Together these used 12 vCPU-minutes."]}}